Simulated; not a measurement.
{"formula": "V12AuAl3", "space_group": "Pmmm", "property": "magnetic ground state among collinear orders", "method": {"name": "r²SCAN", "program": "dft", "known_error": "On metals of V to Ni other than oxides and halides in our tests, it told rightly whether a magnet has a net moment or is an antiferromagnet in 82 of 96, made strong magnets' net moments 14% too large on average, and gave moments to 13 of 22 that have no magnetic order. Its competing phases and elements may have used any of our builds. Put on one zero, their energies agreed within 0.13 meV per atom in nine of ten, but about one magnetic run in fifty ended in another state."}, "notes": ["The moments are spins alone, and a site's is that within a sphere whose radius is about 0.4 of its atom's shortest bond.", "A label such as V1 counts that element's sites, in the structure's order.", "The values with spin–orbit coupling rest on a further run, with no atom moved and the spins started along c. All the others leave it out.", "Plain r²SCAN's moments in the antiferromagnetic metals that we tested were about right where the measured ones are large, but 1 to 2 μB too high where those are about 2 μB or less. Plain r²SCAN also gives moments, small or large, to many metals that have no magnetic order."], "caution": "Some of these results are doubtful; see the notes after them.", "values": {"magnetic_order": "antiferromagnetic", "kind_of_order_is_decided_in_this_method": true, "net_moment_μB_per_formula_unit": 0.0, "site_moments_μB": {"V1": [0.94, -0.94], "V2": [0.58, -0.58], "V3": [1.04, -1.04], "V4": [1.09, -1.09], "V5": [0.69, -0.69]}, "with_spin_orbit": {"sizes_of_spin_moments_μB": {"V": {"from": 0.57, "to": 1.09}}}, "without_it_on_the_same_k_points": {"sizes_of_spin_moments_μB": {"V": {"from": 0.57, "to": 1.09}}}, "list_of_orders": [{"order": "the ground state's order (spins opposed in all of the V2–V2 pairs at 2.27 Å, all of the V3–V4 pairs at 2.32 Å, all of the V5–V5 pairs at 2.38 Å, none at 2.47 Å and all of the V4–V4 pairs at 2.50 Å)", "energy_meV_per_magnetic_atom": -14.6}, {"order": "spins opposed in all of the V2–V2 pairs at 2.27 Å, all of the V3–V4 pairs at 2.32 Å, all of the V5–V5 pairs at 2.38 Å, all at 2.47 Å and all of the V4–V4 pairs at 2.50 Å", "energy_meV_per_magnetic_atom": -8.3}, {"order": "spins opposed in all of the V2–V2 pairs at 2.27 Å, all of the V3–V4 pairs at 2.32 Å, none of the V5–V5 pairs at 2.38 Å, none at 2.47 Å and all of the V4–V4 pairs at 2.50 Å (0.2 to 1.0 μB on V)", "energy_meV_per_magnetic_atom": -6.7}, {"order": "spins opposed in all of the V3–V4 pairs at 2.32 Å, none of the V5–V5 pairs at 2.38 Å, none at 2.47 Å and none of the V4–V4 pairs at 2.50 Å (0.2 to 0.5 μB on only 5/6 of the V)", "energy_meV_per_magnetic_atom": 0}]}, "structure": {"cell": {"a": 4.808, "b": 4.859, "c": 9.624}, "sites": [["V", "2i", 0.2483, 0, 0], ["V", "2j", 0.2595, 0, 0.5], ["V", "2r", 0, 0.5, 0.1248], ["V", "2r", 0, 0.5, 0.3707], ["V", "4v", 0.5, 0.2472, 0.2533], ["Au", "1f", 0.5, 0.5, 0], ["Al", "1h", 0.5, 0.5, 0.5], ["Al", "2q", 0, 0, 0.2507]], "relaxed_in": "r²SCAN", "starting_structure": "a calculated one from the Alexandria database"}, "ground_state": {"method": "r²SCAN", "program": "dft", "energy_above_hull_meV_per_atom": 64}, "notes_on_the_results": {"notes": ["By their coarse meshes of k-points, the list's energies can be several meV off.", "Spins are opposed in all of the V2–V2 pairs at 2.31 Å and in all of the V3–V4 pairs at 2.37 Å.", "This is the lowest state found from 59 collinear starts. The list's distances and energies, per V, are from rougher runs with fewer k-points, on the structure relaxed from parallel spins. With the two compared states relaxed and with the full k-points, this state lies 18.0 meV per V below the state that parallel spins led to. Some spins of a parallel start turned over by themselves, so there is no relaxed parallel state to compare with. The list leaves out further states, from −6.7 up.", "In its magnetic order, a distortion shifts atoms by up to 0.01 Å, which is averaged out in the structure that is given."]}}